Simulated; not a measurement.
{"property": "binding energies and charge levels of a defect pair", "host": "wurtzite ZnO", "formula": "ZnO", "space_group": "P6_3mc", "defect": "Ag on a site of Zn next to S on a site of O", "symbol": "Ag_Zn–S_O", "method": "The defects' values and the gaps are calculated by DFT, and not measured. The main ones are the hybrid HSE06's, with PBE0's and r²SCAN's beside them where those were obtained. The program is the DFT code, a plane-wave PAW code, at 420 eV, with one mean-value k-point in each supercell. In every functional the cell is held at r²SCAN's lattice, and the host's sites and the distances between them are r²SCAN's. At each charge r²SCAN relaxed many starts in the small cell (sites, bonds made or broken, spins and random moves), and the best of those in the main cell. HSE06 then relaxed the best few at the charges that might be stable, with further starts where a carrier might settle on one atom. PBE0, whose gap is wider, relaxed HSE06's lowest states again. Charged cells have Kumagai and Oba's correction (Phys. Rev. B 89, 195205), by our own code, with the static permittivity. Band edges are the perfect crystal's in the same functional, a hybrid's from a coarse mesh plus r²SCAN's change to a fine one, and they aren't shifted to the measured gap. As a check of the size, r²SCAN's lowest structures were relaxed again in the large cell. There is no spin–orbit coupling, dispersion term or vibrational energy. Each run's spin is collinear and fixed. Open shells with no net spin were tried only on dangling bonds in a covalent crystal, or where some moments had turned over by themselves. Holes on separate anions were mostly tried only with parallel spins, so their net spin is undecided.", "known_error": "Against 60 measured levels of pairs, most of them in Si and none a deep one in an oxide, this method's HSE06 missed by 0.09 eV on average and by at most 0.42, so close levels or spins may be in the wrong order, and 14 of the 60 came out metastable or at or beyond a band's edge. Against 18 measured binding energies HSE06 missed by 0.21 eV on average and by at most 0.74, nearly always binding too strongly. Other functionals' values weren't checked against measurements. Levels in wide-gap oxides and nitrides are probably less sure, since they move with the share of exact exchange. The large cell moved about 95% of r²SCAN's levels and bindings by 0.09 eV or less, though it tends to move a layered host's further. Searching 61 defects again, with three times the random moves, found a lower state in HSE06 for 5 of them, by 0.2 to 0.5 eV, and at 7 of 183 stable charges.", "definitions": "The two parts are nearest neighbours of their kinds of site, except where an atom has left its site and joins them, and an interstitial lies beside its partner or on an atom beside it. A binding energy is the separate parts' energy less the pair's, so it's positive where they attract. At a fixed charge the parts share it in the cheapest way that their counted states allow, which may leave a hole (h⁺) or an electron (e⁻) to the crystal. At a given Fermi level each has its own stable charge, and electrons come and go at that level. A neutral defect is the lowest of its neutral state and its charged ones with their carriers given to the crystal, at the band's edge or self-trapped. Each charge has the lowest sites, shape and spin that were found for it, so a level may join states on unlike sites. Levels are thermodynamic. Stable charges, structures and unlabelled values are HSE06's. A level at or just beyond an edge is of a localised state, and may lie inside the real gap, above all where HSE06's is too narrow. Another functional's values are for the same charges, from its own valence band, and may lie outside its own gap. They're left out where no such state was obtained in it, or its lowest isn't counted. A state isn't counted if a carrier has over 30% of its weight spread on the far half of the atoms, so shallow, hydrogen-like levels are missing, and such a donor or acceptor shows as charged across the gap. Nor is one in which the host breaks down at an extreme charge, by joining its anions with more holes than the parts bring or by further atoms leaving their sites, though most that have a milder charge's shape do count, as do most pairs with v_O at +2. Such states weren't searched in full. A state's energy is its cell's less the perfect cell's, with its electrons exchanged at the valence band's top and no reservoir for its atoms. Its nearest atoms are in Å from its middle. An atom's moment is the spin in its share of the cell, which can be a neighbour's dangling bond's. A small v is a vacancy.", "notes_with_values_in_HSE06_unless_they_name_another_method": ["Some of these results are doubtful; see the notes after them."], "band_gap_eV": {"HSE06": 2.53, "PBE0": 3.21, "r2SCAN": 1.24}, "binding_energies": {"at_fixed_charge": [{"reaction": "Ag_Zn(+1) + S_O(+2) + 2 h⁺ → Ag_Zn–S_O(+5)", "binding_eV": {"HSE06": 3.82}}, {"reaction": "Ag_Zn(+1) + S_O(+2) → Ag_Zn–S_O(+3)", "binding_eV": {"HSE06": 2.39, "PBE0": 2.41}}, {"reaction": "Ag_Zn(0) + S_O(0) → Ag_Zn–S_O(0)", "binding_eV": {"HSE06": 0.61, "PBE0": 0.61, "r2SCAN": 0.51, "r2SCAN_in_the_large_cell": 0.5}}, {"reaction": "Ag_Zn(-1) + S_O(0) → Ag_Zn–S_O(-1)", "binding_eV": {"HSE06": 0.18, "PBE0": 0.17, "r2SCAN": 0.19, "r2SCAN_in_the_large_cell": 0.21}}], "by_fermi_level_in_HSE06": [{"fermi_level": "the valence band's top", "reaction": "Ag_Zn(+1) + S_O(+2) → Ag_Zn–S_O(+5) + 2 e⁻", "binding_eV": {"HSE06": 3.82}}, {"fermi_level": "mid-gap", "reaction": "Ag_Zn(-1) + S_O(0) → Ag_Zn–S_O(0) + e⁻", "binding_eV": {"HSE06": 0.48}}, {"fermi_level": "the conduction band's bottom", "reaction": "Ag_Zn(-1) + S_O(0) → Ag_Zn–S_O(-1)", "binding_eV": {"HSE06": 0.18}}], "between_neutral_defects_in_HSE06": {"binding_eV": {"HSE06": 0.61}, "with_their_carriers_in_the_crystal": []}, "further_apart_in_r2SCAN": {"charge": -1, "about": "Some pairings beyond nearest neighbours, on the nearest pair's kinds of site, each relaxed once at its spin, with no search. A negative energy means that it's bound more strongly.", "pairings": [{"sites_apart_Å": 3.23, "energy_above_the_nearest_pair_eV": {"r2SCAN": 0.02}}, {"sites_apart_Å": 3.79, "energy_above_the_nearest_pair_eV": {"r2SCAN": 0.12}}, {"sites_apart_Å": 3.79, "energy_above_the_nearest_pair_eV": {"r2SCAN": 0.16}}, {"sites_apart_Å": 4.57, "energy_above_the_nearest_pair_eV": {"r2SCAN": 0.21}}, {"sites_apart_Å": 4.57, "energy_above_the_nearest_pair_eV": {"r2SCAN": 0.22}}]}}, "stable_charges_in_HSE06": [5, 3, 0, -1], "charge_transition_levels": [{"transition": "(+5/+3)", "above_valence_band_eV": {"HSE06": 0.71, "PBE0": 1.09, "r2SCAN": -0.22, "r2SCAN_in_the_large_cell": -0.24}, "below_conduction_band_in_HSE06_eV": 1.82}, {"transition": "(+3/0)", "above_valence_band_eV": {"HSE06": 0.74, "PBE0": 1.1, "r2SCAN": -0.29, "r2SCAN_in_the_large_cell": -0.28}, "below_conduction_band_in_HSE06_eV": 1.79}, {"transition": "(0/-1)", "above_valence_band_eV": {"HSE06": 1.57, "PBE0": 1.94, "r2SCAN": 0.81, "r2SCAN_in_the_large_cell": 0.79}, "below_conduction_band_in_HSE06_eV": 0.96}], "levels_of_metastable_charges_between": [{"transition": "(+3/+2)", "above_valence_band_eV": {"HSE06": 1.34}, "below_conduction_band_in_HSE06_eV": 1.19}, {"transition": "(+2/+1)", "above_valence_band_eV": {"HSE06": 0.33}, "below_conduction_band_in_HSE06_eV": 2.2}, {"transition": "(+1/0)", "above_valence_band_eV": {"HSE06": 0.54, "r2SCAN": -0.05}, "below_conduction_band_in_HSE06_eV": 1.99}], "parts_alone": {"Ag_Zn": {"stable_charges_in_HSE06": [1, 0, -1], "charge_transition_levels": [{"transition": "(+1/0)", "above_valence_band_eV": {"HSE06": 0.28, "PBE0": 0.62, "r2SCAN": -0.09, "r2SCAN_in_the_large_cell": -0.07}, "below_conduction_band_in_HSE06_eV": 2.25}, {"transition": "(0/-1)", "above_valence_band_eV": {"HSE06": 1.14, "PBE0": 1.5, "r2SCAN": 0.49, "r2SCAN_in_the_large_cell": 0.5}, "below_conduction_band_in_HSE06_eV": 1.39}]}, "S_O": {"stable_charges_in_HSE06": [2, 0], "charge_transition_levels": [{"transition": "(+2/0)", "above_valence_band_eV": {"HSE06": 0.08, "PBE0": 0.45}, "below_conduction_band_in_HSE06_eV": 2.45}], "levels_of_metastable_charges_between": [{"transition": "(+2/+1)", "above_valence_band_eV": {"HSE06": 0.19, "PBE0": 0.58}, "below_conduction_band_in_HSE06_eV": 2.34}]}}, "states": [{"method": "HSE06", "charge": 5, "stable_for_fermi_levels_eV": [0.0, 0.71], "net_spin_μB": 0, "structure": "One O lies between the sites, with 1 S at 1.48 Å, 1 Ag at 2.22 Å, 4 O at 2.43 to 3.11 Å and 2 Zn at 2.78 to 3.11 Å. One Ag lies between the sites, with 5 O at 2.22 to 2.74 Å and 3 Zn at 2.57 to 2.64 Å. One S lies 0.49 Å from a 4-fold site of Zn, with 3 O at 1.48 to 1.57 Å. A 4-fold site of O is empty, 2.03 Å from the O, 4.15 Å from the Ag and 1.78 Å from the S. A 4-fold site of O is empty, 1.22 Å from the O, 1.08 Å from the Ag and 2.45 Å from the S. The two empty sites are 3.24 Å apart. Of the host's other atoms, these have drawn together: Zn–O from 3.23 to 2.17 Å.", "energy_eV": {"HSE06": -4610.162}, "of_which_Kumagai_Oba_correction_eV": 4.913, "nearest_atoms": ["O 0.14 -0.02 0.06", "Ag -0.56 1.98 -0.62", "S -0.33 -1.26 0.72", "O -1.75 -1.59 0.19", "O -0.51 -0.90 2.23", "Zn 1.16 -3.89 0.64", "Zn 3.14 -0.61 0.65", "O -2.03 3.84 -0.10", "Zn 1.22 -1.77 -2.58", "Zn 1.66 2.19 0.78", "O -2.05 2.00 -2.71", "Zn -2.64 2.29 0.86", "Zn -0.42 0.98 -2.99", "O 1.15 3.83 -0.09", "O 1.19 2.01 -2.73"]}, {"method": "HSE06", "charge": 3, "stable_for_fermi_levels_eV": [0.71, 0.74], "net_spin_μB": 0, "structure": "One S lies between the sites, with 2 O at 1.60 Å, 1 Ag at 2.32 Å and 1 Zn at 2.71 Å. One Ag lies between the sites, with 3 O at 2.26 to 2.71 Å, 1 S at 2.32 Å and 4 Zn at 2.57 to 2.80 Å. A 4-fold site of O is empty, 1.89 Å from the S and 1.38 Å from the Ag. A 4-fold site of Zn is empty, 1.01 Å from the S and 1.72 Å from the Ag. The two empty sites are 1.97 Å apart. Those two atoms are 2.32 Å apart.", "energy_eV": {"HSE06": -4608.732}, "of_which_Kumagai_Oba_correction_eV": 2.016, "nearest_atoms": ["S -0.12 0.95 0.63", "Ag 0.34 -0.94 -0.63", "O 0.61 2.17 -0.11", "O 0.60 0.66 2.03", "O 2.58 -0.68 -0.45", "O 0.72 -3.28 -0.36", "Zn -2.85 0.72 0.46", "Zn -0.97 -2.84 0.48", "Zn -0.96 -0.46 -2.94", "Zn -1.14 3.45 0.40", "O 0.76 0.42 -2.94"]}, {"method": "HSE06", "charge": 2, "stable_for_fermi_levels_eV": null, "net_spin_μB": 1, "structure": "One S lies between the sites, with 1 O at 1.63 Å, 1 Ag at 2.32 Å and 2 Zn at 2.39 to 2.40 Å. One Ag lies 0.99 Å from a 4-fold site of Zn, with 2 O at 2.02 Å, 1 S at 2.32 Å and 2 Zn at 2.59 to 2.75 Å. A 4-fold site of O is empty, 1.01 Å from the S and 2.61 Å from the Ag. Those two atoms are 2.32 Å apart. Of the host's other atoms, these have drawn apart: Zn–O from 1.97 to 3.07 Å. Its largest moments, in μB, are 0.29 on S, 0.29 on Ag, 0.12 on O and 0.11 on O.", "energy_eV": {"HSE06": -4607.393}, "of_which_Kumagai_Oba_correction_eV": 1.036}, {"method": "HSE06", "charge": 1, "stable_for_fermi_levels_eV": null, "net_spin_μB": 0, "structure": "One S lies 0.30 Å from a 4-fold site of O, with 1 Ag at 2.25 Å and 3 Zn at 2.31 Å. One Ag lies 0.58 Å from a 4-fold site of Zn, with 4 O at 2.10 to 2.16 Å and 1 S at 2.25 Å. Those two atoms are 2.25 Å apart. Of the host's other atoms, these have drawn apart: O–Zn from 1.98 to 2.76 Å.", "energy_eV": {"HSE06": -4607.061}, "of_which_Kumagai_Oba_correction_eV": 0.323}, {"method": "HSE06", "charge": 0, "stable_for_fermi_levels_eV": [0.74, 1.57], "net_spin_μB": 1, "structure": "One Ag lies 0.47 Å from a 4-fold site of Zn, with 4 O at 2.19 to 2.67 Å and 1 S at 2.32 Å. One S lies on a 4-fold site of O, with 3 Zn at 2.27 Å and 1 Ag at 2.32 Å. Those two atoms are 2.32 Å apart. Its largest moments, in μB, are 0.35 on Ag and 0.32 on S.", "energy_eV": {"HSE06": -4606.518}, "of_which_Kumagai_Oba_correction_eV": 0, "nearest_atoms": ["Ag 0.00 0.00 -1.16", "S 0.00 0.00 1.16", "O -0.01 2.18 -1.42", "O 1.88 -1.11 -1.42", "O -1.89 -1.11 -1.42", "Zn 1.83 -1.08 1.96", "Zn -1.84 -1.08 1.95", "Zn -0.01 2.12 1.97", "O 0.00 -0.01 -3.83"], "next_state_found": {"method": "HSE06", "higher_by_eV": {"HSE06": 0.06}, "net_spin_μB": 1, "structure": "One Ag lies 0.44 Å from a 4-fold site of Zn, with 3 O at 2.17 to 2.21 Å and 1 S at 2.32 Å. One S lies on a 4-fold site of O, with 3 Zn at 2.27 to 2.28 Å and 1 Ag at 2.32 Å. Those two atoms are 2.32 Å apart. Its largest moments, in μB, are 0.35 on S and 0.33 on Ag."}}, {"method": "HSE06", "charge": -1, "stable_for_fermi_levels_eV": [1.57, 2.53], "net_spin_μB": 0, "structure": "One Ag lies 0.59 Å from a 4-fold site of Zn, with 3 O at 2.27 to 2.29 Å, 1 S at 2.44 Å and 2 Zn at 2.87 to 2.88 Å. One S lies on a 4-fold site of O, with 3 Zn at 2.22 to 2.24 Å and 1 Ag at 2.44 Å. Those two atoms are 2.44 Å apart.", "energy_eV": {"HSE06": -4604.944}, "of_which_Kumagai_Oba_correction_eV": 0.015, "nearest_atoms": ["Ag 0.98 -0.59 0.42", "S -0.98 0.59 -0.42", "Zn -2.85 -0.41 0.25", "Zn -1.08 2.70 0.26", "Zn -1.06 0.62 -2.66", "O 0.54 -2.56 -0.60", "O 2.47 0.81 -0.58", "O 0.54 -0.31 2.65"], "next_state_found": {"method": "HSE06", "higher_by_eV": {"HSE06": 0.06}, "net_spin_μB": 0, "structure": "One S lies on a 4-fold site of O, with 3 Zn at 2.22 Å and 1 Ag at 2.39 Å. One Ag lies 0.36 Å from a 4-fold site of Zn, with 4 O at 2.29 to 2.91 Å and 1 S at 2.39 Å. Those two atoms are 2.39 Å apart."}}], "search": {"charges_tried": [-3, -2, -1, 0, 1, 2, 3, 4, 5, 6, 7], "r2SCAN_relaxations_in_the_small_cell": 627, "r2SCAN_relaxations_in_the_main_cell": 54, "HSE06_relaxations": 31}, "host_crystal": {"lattice": "relaxed in r²SCAN", "primitive_cell_Å": ["3.2351 0.0000 0.0000", "-1.6176 2.8017 0.0000", "0.0000 0.0000 5.2112"], "atoms_Å": ["Zn 0.0000 1.8678 5.2096", "Zn 1.6176 0.9339 2.6040", "O 0.0000 1.8678 1.9767", "O 1.6176 0.9339 4.5823"], "static_permittivity_in_r2SCAN_xx_yy_zz": [8.8, 8.8, 9.7], "supercells": {"small": {"atoms": 72, "nearest_image_Å": 10}, "main": {"atoms": 140, "nearest_image_Å": 12.4, "matrix": [[2, 4, -1], [1, -3, -1], [-4, -3, -1]], "k_point": [0.23, -0.23, 0.25]}, "large": {"atoms": 280, "nearest_image_Å": 16}}}, "notes_on_the_results": {"notes_with_values_in_HSE06_unless_they_name_another_method": ["Ag_Zn–S_O(+5) is metastable: in r²SCAN the same atoms are 0.73 eV lower as another defect, which isn't counted and wasn't itself searched. There: One Ag lies 0.70 Å from a 4-fold site of O, with 5 Zn at 2.56 to 3.23 Å, 1 S at 2.60 Å and 4 O at 2.75 to 2.76 Å. One S lies on a 4-fold site of Zn, with 3 O at 1.53 to 1.55 Å and 1 Ag at 2.60 Å. Those two atoms are 2.60 Å apart. Of the host's other atoms, these have drawn together: Zn–O from 3.23 to 2.15 Å.", "Ag_Zn–S_O(+5) has rearranged so that the S lies 0.49 Å from a site of Zn, so its binding and levels aren't those of a plain pair on nearest sites.", "Ag_Zn–S_O(+5) has more of the host's atoms off their sites than at -1, so its further carriers may be held by the rearranged host as much as by the defect.", "Ag_Zn–S_O(+5) has a charge correction of 4.9 eV, so its energy is less sure.", "Ag_Zn–S_O(+5) fits a point charge poorly, so its correction may be off by 0.2 eV, by a rough estimate.", "S_O(+2) has more of the host's atoms off their sites than at 0, so its further carriers may be held by the rearranged host as much as by the defect."]}, "run_times": ["search of many r²SCAN relaxations, four at a time, in the small cell, 13 runs (72 atoms): 452 to 2,008 s each on 16 vCPUs (AMD EPYC, Intel Xeon).", "r²SCAN relaxation, in the main cell, 60 runs: 40 to 393 s each on 8 vCPUs (AMD EPYC, Intel Xeon).", "HSE06 band edges, in the primitive cell (4 atoms): 8 s on 32 vCPUs (AMD EPYC).", "r²SCAN band edges, in the primitive cell, 2 runs (4 atoms): 5 to 10 s each on 32 vCPUs (AMD EPYC).", "HSE06 relaxation, in the main cell, 32 runs: 5 to 26 s each on one H100.", "r²SCAN relaxation, in the large cell: 57 s on 32 vCPUs (AMD EPYC).", "r²SCAN relaxation, in the large cell, 4 runs: 6 to 9 s each on one H100.", "PBE0 relaxation, in the main cell, 5 runs: 5 to 9 s each on one H100.", "PBE0 band edges, in the primitive cell (4 atoms): 7 s on 32 vCPUs (AMD EPYC)."]}